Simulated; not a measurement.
{"formula": "Cr4Al11", "space_group": "P-1", "property": "orbital make-up of the electronic states", "method": {"name": "r²SCAN, with Löwdin's projections of the states", "program": "our DFT code", "known_error": "In our tests on 61 crystals, our DFT code and VASP agreed within 0.05 eV on a centre and 1 point on a share nine times in ten, but another choice of orbitals often changes a share by 10 to 60% of itself, and typically moves a centre by 0.1 eV, or by 0.3 for an early metal's d and 0.7 for a metal's p."}, "notes": ["Our DFT code projects the states on free atoms' orbitals, made orthogonal by Löwdin's method, and our own script averages over energy, so counts and shares are approximate.", "A shell's centre is the mean energy of the middle 80% of its filled states, over all its element's atoms, and its marks are the means around their 10% and 90% points. Its count includes its share of the bonds, so a formally empty shell has one too.", "Energies are from the Fermi level, and states are counted down to −17 eV. A shell may have gaps between its marks, so its centre is a mean and needn't be a level. Weight in a distant band can pull a mark far out, and the centre too.", "Densities of states are of both spins, and are converged to about 5%, except beside narrow peaks and in dips. Those at the Fermi level are averaged over about 0.1 eV, so beside a steep edge they take in its tail.", "The rest of the states lies in shells that aren't named, such as most elements' outer s, or in no orbital, as between the atoms. Most metals' empty p shells aren't projected on, so their neighbours' counts and shares take in part of that weight.", "The remaining notes are on the crystal's structure and ground state.", "r²SCAN puts the magnetic metals Cr, Fe and Co too low in energy beside many of their compounds, so one that has been made can seem unstable, most of all where that element is among its competing phases.", "r²SCAN can give a metal moments that are too large, or that the real one lacks, and can choose the wrong order."], "values": {"filled_shells": {"Cr 3d": {"electrons_per_atom": 5.4, "centre_eV": -1.91, "lower_mark_eV": -4.1, "upper_mark_eV": -0.6}, "Al 3p": {"electrons_per_atom": 2.1, "centre_eV": -3.98, "lower_mark_eV": -8.2, "upper_mark_eV": -1.0}}, "states_at_the_fermi_level_per_eV_per_atom": 0.33, "mean_states_per_eV_per_atom_in_ranges_from_the_fermi_level": {"−1.5 to 0 eV": 0.59, "−0.3 to 0 eV": 0.37, "0 to 0.3 eV": 0.36, "0 to 1.5 eV": 0.43}, "shares_at_the_fermi_level_percent": {"Cr 3d": 58, "Al 3p": 30, "the rest": 12}, "states_at_the_fermi_level_per_eV_per_atom_of_its_element": {"Cr 3d": 0.73, "Al 3p": 0.13}}, "structure": {"cell": {"a": 5.105, "b": 5.2, "c": 8.914, "alpha": 72.89, "beta": 87.64, "gamma": 79.23}, "sites": [["Cr", "2i", 0.3485, 0.8653, 0.6035], ["Cr", "2i", 0.344, 0.6028, 0.134], ["Al", "1a", 0, 0, 0], ["Al", "2i", 0.0785, 0.8466, 0.3246], ["Al", "2i", 0.1505, 0.553, 0.8758], ["Al", "2i", 0.1386, 0.3054, 0.3802], ["Al", "2i", 0.3965, 0.3511, 0.6301], ["Al", "2i", 0.4643, 0.1044, 0.1239]], "relaxed_in": "r²SCAN", "starting_structure": "a calculated one from the Materials Cloud three-dimensional crystals database, as copied in the data set Massive Atomic Diversity"}, "ground_state": {"method": "r²SCAN", "program": "our DFT code", "energy_above_hull_meV_per_atom": 78, "magnetic_order": "antiferromagnetic"}, "notes_on_the_results": {"notes": ["Within 1.5 eV of the Fermi level the density of states, per eV and atom and averaged over about 0.1 eV, is highest (0.93) at −1.40 eV. Within 1.5 eV of the Fermi level it is lowest (0.33) at the Fermi level."]}, "run_times": {"this_property": ["Our DFT code, r²SCAN single point with density of states (30 atoms, 112 k-points, 832-point k-mesh for the density of states, spin-polarised): 5.3 min on 16 vCPUs (AMD EPYC)."]}}